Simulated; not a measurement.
{"reaction": "[SnCl₃(OH)(H₂O)₂] + Cl⁻ + H⁺ ⇌ [SnCl₄(H₂O)₂] + H₂O", "what": "Exchange of hydroxide, oxide or water for Cl⁻, and a proton, to give Sn(IV) with 4 × chloride, at a net charge of 0", "ligand": {"name": "chloride", "as_a_neutral_molecule": "HCl", "SMILES_without_its_movable_protons,_and_with_its_donors_numbered": "[Cl-:1]"}, "about": "An equilibrium in water at 25 °C and infinite dilution, of the sort that decides what wet etches, cleans and polishes dissolve and keep in solution. A complex here has one central atom, and is given in its lowest form found, with whatever number of bound waters that has. Ions and ligands are crossed to fill series, so many of these species would really precipitate, polymerise or react further, or form too slowly to be seen, and none of that is considered.", "series": ["Exchange of hydroxide, oxide or water for Cl⁻, and a proton, to give M(IV) with 4 × chloride, at a net charge of 0", "Exchange of hydroxide, oxide or water for L, with a charge of −1, and a proton, to give Sn(IV) with 4 × L, at a net charge of 0", "Exchange of hydroxide, oxide or water for Cl⁻, and a proton, to give Sn(IV) with n × chloride, at a net charge of 0", "Exchange of hydroxide, oxide or water for Cl⁻, and a proton, to give Sn(IV) with 4 × chloride, at a net charge of q"], "method": {"solvent": "There are two models of the water, both inside a continuum. The fuller one gives each solute 12 explicit outer waters, beyond any that are bound to its centre. The other has no outer waters. The continuum has no hydrogen bonds, and hydrates small or highly charged ions too weakly, so without outer waters a reaction that neutralises charge is often too favourable by many powers of ten.", "structures": "The learned potential OrbMol-v2, with a cheap continuum and corrections from DFT, searched the number of bound waters, the donors, the protons' places, the shape and the conformation. The lowest forms were then relaxed in B3LYP-D4 by PySCF, in C-PCM water with SMD's radii, with def2-SVP on H to F, def2-TZVP on heavier atoms (less the main groups' f functions), and diffuse functions on N, chalcogens and halogens. They were ranked by their free energy in ωB97M-V, the main method, less 8 kJ/mol for each bound water, which is our estimate of its gain from outer waters. The lowest was given outer waters, as were any close second and any likely form with one or two more bound waters, which may last only among outer ones. The lowest of those was then taken, by that method and the potential's vibrations, or by DFT's own where those were in doubt. It's used in every method. The model with no outer waters uses the form from which that cluster was begun, which needn't be its own lowest. Except under its clusters, a species is described below as it is with no outer waters.", "outer_waters": "The learned potential searched about 250 arrangements of the outer waters on that form, and B3LYP-D4 relaxed the whole of the likeliest cluster in which the solute keeps its protons and ligands. Its vibrations are from one-sided differences of DFT's forces, less the potential's estimate of their anharmonic error. A solute X has the chemical potential of X(H₂O)₁₂, less that of (H₂O)₁₂ at a twelfth of the liquid's concentration. One minimum so stands for the liquid's many arrangements. Bound waters may come off as it relaxes, which leaves more than 12 outer ones, and those further ones are subtracted at water's own chemical potential. The solute's conformation isn't searched again among the waters, so it may keep an inner hydrogen bond that they would really open. A free ligand, or an ion with only water's ligands, usually has the mean of two or three independent searches. Any CCSD(T) value with outer waters is ωB97M-V's, plus what CCSD(T) changes in the reaction without them, in which each proton is for this counted as H₃O⁺ less H₂O. There is none if a species has another form among the waters.", "free_energies": "All methods share the terms for nuclear motion: a rigid rotor with B3LYP-D4's unscaled harmonic vibrations, from differences of its forces, with Grimme's free-rotor entropy for modes under about 100 cm⁻¹. Small imaginary wavenumbers, which waters' nearly free turns often give, count as real. The terms include the spin's multiplicity and the symmetry number, which for a complex and its clusters is that of its donors on the nearest ideal polyhedron, halved if it's chiral and its ligand isn't. A linear complex has the whole molecule's, if that is larger. Other forms, conformers and orbital degeneracy aren't counted. Solutes are at 1 mol/L, and water is the pure liquid.", "energies": "Final energies are single points by PySCF, in the def2-TZVPD basis with density fitting, in SMD's continuum of water at 25 °C, with SMD18's radii for Br and I and at least 2 Å for each metal. Elements past Kr have def2's scalar-relativistic core potentials, and there is no other relativity, no spin–orbit coupling and no counterpoise correction. The second continuum is C-PCM, with 1.2 times the van der Waals radii (1.32 Å for H, and at least 2.4 Å for metals) and no surface tensions. The values in a vacuum are on the same structures. There most ions with two or more negative charges don't bind their last electrons, which only the basis holds in. CCSD(T) is a composite estimate of its basis limit in a vacuum, with ωB97M-V's solvation energy added: Hartree–Fock in quadruple zeta, MP2's correlation extrapolated from triple and quadruple zeta (both by PySCF), and Psi4's DLPNO-CCSD(T) less its local MP2 in triple zeta, with its normal cut-offs, but for a tight one on pairs and looser ones on triples. The bases are jun-cc-pV(n+d)Z for H, B to F and Al to Cl, cc-pwCVnZ for the d block, and aug-cc-pwCVnZ less its highest diffuse shell for the heavier p block, with core potentials from Cu on. The d block's outer cores and the heavier p block's d shells are correlated, and other cores are frozen. On 14 small reactions of ours, the local approximation was 0.014 eV (0.6% of their mean size) from canonical CCSD(T) on average, and at most 0.04 eV (3%), and bound every complex a little too weakly.", "water": "With outer waters, a water molecule's chemical potential is the step from (H₂O)₁₂ to (H₂O)₁₃, by the means of about 16 searches of each. Without them, it's that of one molecule in the continuum, at 55.34 mol/L.", "protons": "With outer waters, the proton's chemical potential is calculated, as the step from (H₂O)₁₂ to H⁺(H₂O)₁₂. Without them it isn't calculated: its hydration free energy is −1112.5 kJ/mol, which Tissandier and colleagues derived from measurements (as given by Kelly, Cramer and Truhlar, J. Phys. Chem. B 111, 408).", "properties": "Charges, spins and Wiberg's bond orders are of ωB97M-V's orbitals in SMD, in intrinsic atomic orbitals that are built on the free atoms' Hartree–Fock orbitals. The frontier levels are that calculation's too, where the lowest empty one is often a diffuse state, and the dipole is about the centre of mass.", "tests": "Of 464 species that were searched again with twice the starts, 13 came out over 14 kJ/mol lower with outer waters, which is 2.5 powers of ten in a constant, and 13 as much higher. The largest fall was 25 kJ/mol. Of 925 searches of outer waters on ions that had several, 1 ended over 25 kJ/mol above their middle one, or the lower of two. Such a stray is left out, but wouldn't be noticed in a complex with a ligand, which nearly always has only one. In 189 reactions with no outer waters, ωB97M-V/def2-QZVPPD was 2.9 kJ/mol from the main method on average (4.2% of their free energies' mean size). In 189 reactions with no outer waters, ωB97M-V by Psi4 was 0.9 kJ/mol from the main method on average (1.3% of their free energies' mean size).", "runs": "The runs below include those on rival forms, whose warnings needn't apply to the forms that are used."}, "results": [{"model": "with 12 outer waters", "equation": "[SnCl₃(OH)(H₂O)₂] + Cl⁻ + H⁺ ⇌ [SnCl₄(H₂O)₂] + H₂O", "known_error": "We found too few measured constants of this sort to check it. As a rough guide, this is the check of our binding constants. Against 553 binding constants that were measured, or follow from measured constants, ωB97M-V's values with 12 outer waters were 2.5 powers of ten off on average (50% of their mean size), with a mean error of +1.8.", "scatter": "Independent searches of one solute's outer waters scatter by about 6 kJ/mol, which here is a standard deviation of about 1.5 in the value.", "log₁₀ K of exchange": {"ωB97M-V": 0.6, "PBE0-D3(BJ)": 0.1, "r²SCAN-D4": -1.2, "CCSD(T)": 1.9}, "agreement": "The 4 methods differ in sign, and span 3.1. They share the structures and the model of the water, whose errors aren't in that spread."}, {"model": "with no outer waters", "equation": "[SnCl₃(OH)(H₂O)₂] + Cl⁻ + H⁺ ⇌ [SnCl₄(H₂O)₂] + H₂O", "known_error": "We found too few measured constants of this sort to check it. As a rough guide, this is the check of our binding constants. Against 553 binding constants that were measured, or follow from measured constants, ωB97M-V's values with no outer waters were 9.3 powers of ten off on average (185% of their mean size), with a mean error of +9.3.", "log₁₀ K of exchange": {"ωB97M-V": 4.9, "PBE0-D3(BJ)": 8.5, "r²SCAN-D4": 6.7, "LC-ωPBE-D3(BJ)": 8.2, "CCSD(T)": 7.9}, "agreement": "The 5 methods agree in sign, and span 3.6, or 73% of ωB97M-V's value. They share the structures and the model of the water, whose errors aren't in that spread.", "in_another_continuum": {"ωB97M-V in C-PCM": 0.9}}], "free_energy's_parts_kJ_per_mol": {"ωB97M-V energy in a vacuum": -1454.3, "ωB97M-V SMD solvation": 261.5, "the protons' cited hydration": 1112.5, "B3LYP-D4 nuclear motion, with spin and symmetry": 52.1, "total with no outer waters": -28.1, "ωB97M-V change to the model with outer waters": 24.9, "total with 12 outer waters": -3.3}, "species": [{"species": "[SnCl₃(OH)(H₂O)₂]", "spin": "singlet", "coordination_number": 6, "shape": "octahedral", "opposite_each_other": ["Cl and H₂O", "Cl and H₂O", "Cl and OH"], "bonds_to_the_centre": [{"donor": "Cl", "B3LYP-D4_lengths_Å": [2.41, 2.417, 2.418], "ωB97M-V_bond_orders": [0.69, 0.68, 0.68]}, {"donor": "OH", "B3LYP-D4_lengths_Å": [2.012], "ωB97M-V_bond_orders": [0.61]}, {"donor": "H₂O", "B3LYP-D4_lengths_Å": [2.271, 2.274], "ωB97M-V_bond_orders": [0.28, 0.28]}], "ωB97M-V_charges_e": {"Sn": 1.58, "Cl, on average": -0.47, "H₂O, on average": 0.19, "OH": -0.54}, "most_positive_proton": {"on": "O", "ωB97M-V_charge_e": 0.446, "B3LYP-D4_bond_length_Å": 0.974}, "ωB97M-V_levels_eV": {"highest filled": -10.728, "lowest empty": -0.415}, "ωB97M-V_dipole_D": 13.04, "ωB97M-V_SMD_solvation_energy_kJ_per_mol": -137.1, "CCSD_T1_diagnostic": 0.0122, "B3LYP-D4_zero_point_energy_kJ_per_mol": 172.1, "symmetry_number": 1, "searched": {"relaxations by the learned potential": 352, "constitutions ranked by DFT": 9, "forms that DFT began to relax": 9}, "other_forms": [{"form": "[SnCl₃(OH)(H₂O)]", "spin": "singlet", "shape": "trigonal bipyramidal", "donors": {"Cl": 3, "H₂O": 1, "OH": 1}, "free_energy_above_it_with_no_outer_waters_kJ_per_mol": {"ωB97M-V": 19.9, "PBE0-D3(BJ)": 14.6, "r²SCAN-D4": 22.4, "LC-ωPBE-D3(BJ)": 16.4}}], "its_clusters_with_outer_waters": [{"hydrogen_bonds_given_to_the_outer_waters": 5, "hydrogen_bonds_taken_from_them": 3, "ωB97M-V_charge_on_them_e": 0.28, "B3LYP-D4_bonds_to_the_centre_Å": {"Cl": [2.441, 2.444, 2.476], "OH": [2.035], "H₂O": [2.137, 2.168]}, "ωB97M-V_chemical_potential_less_that_with_no_outer_waters_kJ_per_mol": -24.5}]}, {"species": "Cl⁻", "spin": "singlet", "ωB97M-V_most_negative_donor's_charge_e": -1.0, "ωB97M-V_levels_eV": {"highest filled": -8.9, "lowest empty": 2.17}, "ωB97M-V_dipole_D": 0.0, "ωB97M-V_SMD_solvation_energy_kJ_per_mol": -269.7, "CCSD_T1_diagnostic": 0.0066, "B3LYP-D4_zero_point_energy_kJ_per_mol": 0.0, "symmetry_number": 1, "its_clusters_with_outer_waters": [{"hydrogen_bonds_given_to_the_outer_waters": 0, "hydrogen_bonds_taken_from_them": 4, "ωB97M-V_charge_on_them_e": -0.25, "ωB97M-V_chemical_potential_less_that_with_no_outer_waters_kJ_per_mol": -32.2}, {"hydrogen_bonds_given_to_the_outer_waters": 0, "hydrogen_bonds_taken_from_them": 4, "ωB97M-V_charge_on_them_e": -0.27, "ωB97M-V_chemical_potential_less_that_with_no_outer_waters_kJ_per_mol": -30.5}, {"hydrogen_bonds_given_to_the_outer_waters": 0, "hydrogen_bonds_taken_from_them": 4, "ωB97M-V_charge_on_them_e": -0.26, "ωB97M-V_chemical_potential_less_that_with_no_outer_waters_kJ_per_mol": -31.9}]}, {"species": "[SnCl₄(H₂O)₂]", "spin": "singlet", "coordination_number": 6, "shape": "octahedral", "opposite_each_other": ["Cl and Cl", "Cl and H₂O", "Cl and H₂O"], "bonds_to_the_centre": [{"donor": "Cl", "B3LYP-D4_lengths_Å": [2.405, 2.409, 2.41, 2.414], "ωB97M-V_bond_orders": [0.69, 0.68, 0.69, 0.68]}, {"donor": "H₂O", "B3LYP-D4_lengths_Å": [2.272, 2.273], "ωB97M-V_bond_orders": [0.28, 0.28]}], "ωB97M-V_charges_e": {"Sn": 1.45, "Cl, on average": -0.46, "H₂O, on average": 0.2}, "most_positive_proton": {"on": "O", "ωB97M-V_charge_e": 0.449, "B3LYP-D4_bond_length_Å": 0.975}, "ωB97M-V_levels_eV": {"highest filled": -10.76, "lowest empty": -0.866}, "ωB97M-V_dipole_D": 12.02, "ωB97M-V_SMD_solvation_energy_kJ_per_mol": -114.5, "CCSD_T1_diagnostic": 0.0115, "B3LYP-D4_zero_point_energy_kJ_per_mol": 144.0, "symmetry_number": 2, "searched": {"relaxations by the learned potential": 352, "constitutions ranked by DFT": 11, "forms that DFT began to relax": 9}, "B3LYP-D4_harmonic_wavenumbers_cm⁻¹": "91 96 108 132 134 140 152 159 171 193 205 253 273 309 316 328 330 516 562 711 751 1581 1622 3696 3700 3770 3774", "B3LYP-D4_atoms_Å": "Sn 0.000 0.000 0.000; Cl 0.333 2.385 0.175; Cl 0.489 -0.101 -2.357; Cl -0.948 -2.212 0.112; Cl 2.154 -0.603 0.883; O -2.157 0.603 -0.383; O -0.745 0.134 2.144; H -1.713 0.213 2.234; H -2.300 1.463 -0.820; H -0.371 0.860 2.676; H -2.717 -0.041 -0.855", "its_clusters_with_outer_waters": [{"hydrogen_bonds_given_to_the_outer_waters": 4, "hydrogen_bonds_taken_from_them": 1, "ωB97M-V_charge_on_them_e": 0.41, "B3LYP-D4_bonds_to_the_centre_Å": {"Cl": [2.436, 2.438, 2.44, 2.442], "H₂O": [2.16, 2.18]}, "ωB97M-V_chemical_potential_less_that_with_no_outer_waters_kJ_per_mol": -33.2}], "the_first_cluster's_B3LYP-D4_atoms_Å": "Sn 0.000 0.000 0.000; Cl -0.254 1.937 1.459; Cl -0.940 1.169 -1.924; Cl 0.085 -2.133 -1.175; Cl 2.326 0.546 -0.507; O -1.990 -0.573 0.614; O 0.733 -1.114 1.724; H 0.237 -1.980 1.948; H -2.387 -0.172 1.464; H 0.850 -0.614 2.597; H -2.230 -1.549 0.627; O 1.642 -4.979 1.651; H 1.978 -5.351 2.495; H 2.244 -4.226 1.459; O -4.201 -3.134 3.102; H -4.733 -3.928 3.260; H -3.439 -3.203 3.727; O 2.642 -1.442 5.587; H 3.069 -2.149 5.031; H 2.119 -1.920 6.248; O -2.715 -3.103 0.849; H -3.087 -3.592 0.100; H -3.367 -3.170 1.598; O 1.027 0.027 4.050; H 1.350 0.942 4.042; H 1.653 -0.493 4.630; O -3.120 0.340 2.756; H -3.134 1.309 2.743; H -2.560 0.096 3.546; O -0.415 -3.356 2.287; H -1.167 -3.446 1.657; H 0.269 -4.039 2.048; O -1.608 -0.404 4.844; H -1.678 -1.387 4.833; H -0.674 -0.217 4.599; O 3.850 -3.275 4.004; H 3.448 -4.165 4.101; H 3.653 -3.013 3.077; O 3.113 -2.610 1.405; H 2.376 -1.962 1.417; H 3.708 -2.329 0.695; O 2.642 -5.823 4.143; H 3.238 -6.588 4.174; H 1.992 -5.982 4.846; O -1.861 -3.146 4.565; H -1.652 -3.790 5.258; H -1.240 -3.330 3.815"}], "run_times": ["a search by a learned potential (OrbMol-v2, with a cheap continuum), with single points by B3LYP-D4 in C-PCM water in PySCF, 3 runs (3 to 14 atoms): 18 to 89 s each on 8 vCPUs (AMD EPYC, Intel Xeon).", "relaxation of the likeliest forms by B3LYP-D4 in C-PCM water, in PySCF, 3 runs (11 to 14 atoms): 121 to 408 s each on 8 vCPUs (AMD EPYC).", "a search by a learned potential (OrbMol-v2, with a cheap continuum), with single points and forces by B3LYP-D4 in C-PCM water in PySCF, 2 runs (11 to 12 atoms): 95 to 150 s each on 8 vCPUs (AMD EPYC).", "relaxation of the likeliest forms by B3LYP-D4 in C-PCM water, in PySCF (3 atoms): 17 s on 4 vCPUs (AMD EPYC).", "vibrations by B3LYP-D4 in C-PCM water, in PySCF, 2 runs (3 to 9 atoms): 5 to 244 s each on 4 vCPUs (AMD EPYC).", "def2-TZVPD single points in PySCF, in four functionals in SMD water, and in ωB97M-V also in C-PCM and a vacuum, 10 runs (1 to 12 atoms): 9 to 296 s each on 4 vCPUs (AMD EPYC, Intel Xeon).", "vibrations by B3LYP-D4 in C-PCM water, in PySCF, 3 runs (11 to 12 atoms): 98 to 180 s each on 16 vCPUs (AMD EPYC, Intel Xeon).", "a search of outer waters by a learned potential (OrbMol-v2, with a cheap continuum), 5 runs (37 to 48 atoms): 419 to 544 s each on 32 vCPUs (AMD EPYC, Intel Xeon).", "relaxation with outer waters by B3LYP-D4 in C-PCM water, in PySCF, 5 runs (37 to 48 atoms): 310 to 1,200 s each on 16 vCPUs (AMD EPYC, Intel Xeon).", "vibrations with outer waters by B3LYP-D4 in C-PCM water, in PySCF, 7 runs (37 to 48 atoms): 642 to 1,908 s each on 32 vCPUs (AMD EPYC, Intel Xeon).", "def2-TZVPD single points in PySCF, in three functionals in SMD water, 2 runs (47 to 48 atoms): 1,122 to 1,655 s each on 16 vCPUs (AMD EPYC, Intel Xeon).", "single point by B3LYP-D4 in C-PCM water, in PySCF (1 atoms): 11 s on 4 vCPUs (AMD EPYC).", "def2-TZVPD single points in PySCF, in three functionals in SMD water, 3 runs (37 atoms): 535 to 639 s each on 8 vCPUs (AMD EPYC, Intel Xeon)."]}